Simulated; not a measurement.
{"molecule": "Si(OMe)3(Me-amd)", "what": "The cross section and rate for the ionisation of (N,N'-dimethylacetamidinato)trimethoxysilane by electrons, with its polarisability, in the gas", "formula": "C7H18N2O3Si", "ligands": {"OMe": "methoxo", "Me-amd": "N,N'-dimethylacetamidinato"}, "about": "Each species is calculated as one molecule in vacuum, in its lowest form found. Molecules are chosen to fill series, and some have never been made.", "series": ["The ions of Si(Me-amd)X3, in the gas", "The ions of Si(OMe)3X, in the gas"], "method": {"structure": "The lowest form found of the neutral, a singlet, from starts that the learned potential OrbMol-v2 proposed. It was relaxed in ωB97X-D3(BJ), in PySCF.", "cross_section": "The binary-encounter-Bethe (BEB) model of Kim and Rudd (Phys. Rev. A 50, 3954), a formula with no fitted constant, on the binding and kinetic energies of Hartree–Fock orbitals from PySCF 2.15.1. Those are in def2-TZVP. The level with the largest share (99%) of the orbital that ωB97X-D3(BJ)'s ion lacks is moved to ωB97M-V's vertical ionisation energy, as is any that lies above that, and the others keep Hartree–Fock's energies, which are often too deep. The rates depend strongly on those levels, so they're rougher than the peak. It's the total over all the ions that a collision gives, but leaves out excitation followed by autoionisation. Orbitals of like energies are listed together. Atoms beyond Ne have that basis uncontracted, and SBKJC core potentials, after Huo and Kim (Chem. Phys. Lett. 319, 576). Ionisation from those cores is left out.", "on_G₀W₀'s_levels": "The same sum, on ωB97X-D3(BJ)'s orbitals in that basis, with their binding energies from PySCF's G₀W₀ (density-fitted, by analytic continuation), and with no level moved. Each estimates a band of the photoelectron spectrum, without spin–orbit coupling, though beyond about 20 eV a real band often breaks up into satellites. Levels that DFT puts deeper than 40 eV only keep DFT's energies, and are marked so. A level's make-up is Löwdin's, in the free atoms' orbitals.", "dipole_and_polarisability": "ωB97M-V without its VV10 term, in PySCF, with all electrons in x2c-TZVPPall and diffuse functions. The polarisability is the electronic part alone, from the dipole in small static fields."}, "checks_against_measurements": ["On 13 measured peak cross sections of main-group molecules (etchants, CO2 and halides of Si, Ga, Ge and Sn), BEB on Hartree–Fock's levels is off by a mean of 1.54 Å² (20.6%), and it misses the limits that were set beforehand (20% in values, 50% in their differences, and 85% of those with the right sign). Its mean signed error is -9.8%, and its largest is 3.71 Å². Its differences between related molecules are 38% off, and 10 of the 11 that are clearly not zero have the right sign. On those 13, BEB on G₀W₀'s levels is off by 22.7%, and misses the limits too. On 7 more (alcohols, oxides of nitrogen and C2H2), which are too few to judge, the two are off by 12.5% and 20.6%, or 16.1% and 19.5% with a rough value for SiMe4.", "The rates, and the cross sections away from the peak, aren't checked.", "On 240 measured photoelectron bands up to 20 eV, of 50 small closed-shell molecules with no metal (matched in order), G₀W₀ is off by a mean of 0.24 eV (1.6%) and at most 1.0 eV, which passes the limit of 3% that was set beforehand. On 58 measured first bands of closed shells, many with heavy atoms, G₀W₀ is off by a mean of 0.15 eV (1.3%) and at most 0.5 eV, which passes the limit of 3% that was set beforehand. Radicals' aren't checked.", "On 16 measured polarisabilities (of hydrides, halides, three metallocenes and OsO4), ωB97M-V is off by a mean of 0.31 Å³ (3.6%), which passes the limit of 6% that was set beforehand, as do its trends. It had no case like this one, so this counts as unchecked."], "vertical_ionisation_energy_eV": {"ωB97M-V": 8.08, "PBE0-D3(BJ)": 7.88, "r²SCAN-D4": 7.71, "B2GP-PLYP-D3(BJ)": 8.13}, "Hartree–Fock_orbitals_[binding_eV,kinetic_eV,electrons]": [[9.1, 44.2, 2, "moved to the ionisation energy"], [10.7, 48.8, 2], [11.8, 52.8, 4], [12.2, 50.1, 2], [12.5, 46.3, 4], [12.7, 42.7, 2], [13.0, 41.3, 2], [14.1, 35.9, 2], [14.7, 36.0, 2], [15.2, 35.5, 4], [15.3, 28.0, 2], [15.8, 34.0, 4], [16.0, 41.5, 2], [16.2, 36.6, 2], [16.6, 39.0, 4], [16.7, 36.0, 2], [17.2, 31.9, 2], [17.4, 38.6, 2], [17.9, 37.7, 4], [18.2, 35.4, 2], [18.9, 42.9, 2], [20.5, 38.7, 2], [24.3, 41.8, 4], [24.9, 40.7, 4], [26.1, 37.3, 2], [27.2, 38.2, 2], [31.6, 50.4, 2], [34.5, 49.3, 2], [36.0, 70.7, 4], [37.0, 64.6, 2], [306.5, 436.0, 14], [422.7, 601.8, 4], [558.6, 794.3, 6]], "BEB_cross_section_Å²": {"10 eV": 0.347, "12 eV": 0.83, "15 eV": 2.73, "20 eV": 8.15, "30 eV": 17.5, "50 eV": 26.1, "70 eV": 28.5, "100 eV": 28.4, "200 eV": 23.3, "500 eV": 14.0, "1000 eV": 8.54}, "its_peak": {"eV": 82, "Å²": 28.8}, "BEB_rate_coefficient_for_Maxwellian_electrons_m³_per_s": {"kT = 2 eV": {"value": 5.9e-16, "with_the_methods'_highest_and_lowest_ionisation_energies": [5.7e-16, 6.8e-16]}, "kT = 3 eV": {"value": 4.5e-15, "with_the_methods'_highest_and_lowest_ionisation_energies": [4.4e-15, 4.8e-15]}, "kT = 5 eV": {"value": 3e-14, "with_the_methods'_highest_and_lowest_ionisation_energies": [3e-14, 3.2e-14]}, "kT = 10 eV": {"value": 1.7e-13, "with_the_methods'_highest_and_lowest_ionisation_energies": [1.7e-13, 1.8e-13]}}, "on_G₀W₀'s_levels": {"G₀W₀_levels_[binding_eV,kinetic_eV,electrons,make-up]": [[8.4, 46.9, 2, "77% N 2p"], [9.3, 51.5, 2, "57% N 2p"], [10.4, 58.2, 2, "73% O 2p"], [10.6, 54.2, 2, "65% O 2p"], [10.9, 53.4, 2, "65% O 2p"], [11.3, 52.7, 2, "59% O 2p"], [11.6, 49.2, 4, "48% O 2p"], [11.9, 36.1, 2, "37% C 2p, 30% N 2p"], [13.0, 37.5, 2, "43% C 2p, 25% H 1s"], [13.7, 36.0, 2, "48% C 2p, 27% H 1s"], [14.0, 38.4, 2, "49% C 2p, 24% H 1s"], [14.3, 30.1, 2, "57% C 2p, 33% H 1s"], [14.3, 33.8, 2, "55% C 2p, 27% H 1s"], [14.7, 38.0, 4, "46% C 2p, 26% O 2p"], [14.8, 29.4, 2, "53% C 2p, 29% H 1s"], [15.0, 34.2, 2, "49% C 2p, 25% H 1s"], [15.3, 38.4, 4, "44% C 2p, 30% O 2p"], [15.4, 33.6, 2, "47% C 2p, 26% O 2p"], [15.8, 35.2, 2, "44% C 2p, 23% O 2p"], [15.9, 39.1, 2, "39% C 2p, 33% O 2p"], [16.4, 35.8, 6, "41% C 2p"], [17.2, 42.6, 2, "30% C 2p, 29% O 2p"], [18.4, 39.0, 2, "27% N 2p, 24% C 2p"], [21.4, 43.0, 2, "33% C 2s, 30% H 1s"], [22.0, 44.0, 4, "38% C 2s, 31% H 1s"], [22.4, 40.5, 2, "37% C 2s, 26% H 1s"], [23.0, 38.3, 2, "39% C 2s, 26% H 1s"], [23.8, 39.3, 2, "49% C 2s, 25% H 1s"], [26.8, 50.9, 2, "44% N 2s, 25% C 2p"], [29.1, 50.3, 2, "41% N 2s, 32% C 2s"], [30.5, 71.0, 4, "66% O 2s"], [31.4, 63.7, 2, "61% O 2s"], [280.4, 435.5, 14, "99% C 1s", "DFT's"], [391.6, 601.3, 4, "100% N 1s", "DFT's"], [522.3, 793.8, 6, "100% O 1s", "DFT's"]], "BEB_cross_section_Å²": {"10 eV": 0.334, "12 eV": 1.34, "15 eV": 4.06, "20 eV": 11.0, "30 eV": 21.6, "50 eV": 30.8, "70 eV": 33.0, "100 eV": 32.6, "200 eV": 26.3, "500 eV": 15.6, "1000 eV": 9.52}, "its_peak": {"eV": 78, "Å²": 33.2}, "BEB_rate_coefficient_for_Maxwellian_electrons_m³_per_s": {"kT = 2 eV": 7.9e-16, "kT = 3 eV": 6.2e-15, "kT = 5 eV": 4e-14, "kT = 10 eV": 2.2e-13}, "agreement": "Its first level, at 8.40 eV, is 4% above ωB97M-V's vertical ionisation energy. Its peak is 15% above that on Hartree–Fock's levels, and its rate at kT = 3 eV is 38% above theirs."}, "in_ωB97M-V": {"dipole_moment_D": 2.65, "mean_polarisability_Å³": 20.3}, "atoms_in_ωB97X-D3(BJ)_Å": "Si 0.000 0.000 0.000; C 2.505 0.531 -0.717; O 1.509 0.581 0.289; H 2.179 1.059 -1.629; H 2.747 -0.512 -0.982; H 3.413 1.020 -0.332; C -0.680 -2.290 -1.289; O 0.208 -1.537 -0.484; H -1.304 -2.944 -0.659; H -1.343 -1.638 -1.877; H -0.083 -2.915 -1.973; C -1.463 1.996 -1.029; O -0.684 0.835 -1.229; H -1.715 2.420 -2.014; H -2.398 1.752 -0.498; H -0.915 2.762 -0.452; C -3.872 -1.276 0.539; N -2.531 -0.732 0.586; C -2.054 -0.212 1.651; C -2.758 -0.072 2.979; N -0.759 0.270 1.552; C -0.088 0.869 2.699; H -4.649 -0.508 0.705; H -4.032 -2.084 1.277; H -4.046 -1.706 -0.458; H -2.832 0.988 3.265; H -3.769 -0.494 2.940; H -2.194 -0.585 3.772; H -0.629 1.754 3.072; H 0.022 0.154 3.532; H 0.914 1.185 2.391", "run_times": ["ωB97X-D3(BJ) relaxations of a neutral species, with its vibrations, and its single points in four functionals and with spin–orbit coupling, and its ions at that structure, its Hartree–Fock orbitals and its dipole in small fields, in PySCF (31 atoms): 2,542 s on 16 vCPUs (AMD EPYC).", "ωB97X-D3(BJ) single points of a neutral and its cation, with the neutral's Hartree–Fock orbitals and G0W0 levels, in PySCF (31 atoms): 509 s on 16 vCPUs (Intel Xeon)."]}